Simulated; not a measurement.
{"film": "amorphous Ga–Zn oxide (Ga:Zn = 5:1)", "defect": "one H in an oxygen vacancy", "method": "Plane-wave PAW DFT in VASP 6.6.1, with the potentials In_d, Ga_d_GW, Zn, O and H, at 450 eV, in a periodic amorphous cell of about 72 metal atoms, made self-consistent at the one k-point (¼, ¼, ¼). Each run begins with a rough one in PBEsol, which in a charged cell gives a BRMIX warning, as it starts from neutral atoms. Every run is a single point at a structure that r²SCAN relaxed in our DFT code, in a cell that a learned potential had quenched. A defect's structure is a minimum from a search about one site. It needn't be the lowest there, nor its charge the stable one. The cell has one defect for about 100 O, and a uniform background cancels any charge. Its O are matched to the perfect film's by the least movement, which also names any vacant site, and a distance from the defect is from the nearest of that site and its H. r²SCAN and LAK are meta-GGAs, and HSE06 is a screened hybrid. A shift is a core electron's binding energy, as XPS sees it, less its element's mean in the perfect cell. An initial-state shift has no hole, and is that of the depth of r²SCAN's 1s level, for the metals too. A shift with the hole comes from the cost in total energy of taking an electron from one atom's O 1s, In 3d, Ga 2p or Zn 2p shell and out of the cell, while the valence electrons relax, without spin, and the atoms and the other core electrons are held. That cost less the 1s level's depth is set against its mean over eight O, or two atoms of that metal, drawn at random from the perfect cell, and the difference is added to the initial-state shift. A defect's cell is aligned with the perfect one on the levels of the half of the atoms that lie furthest from the defect. The atoms described are any hydroxyl's O, the nearest metal to any H on metal and, where electrons are trapped, the nearby metal or pair of metals whose spheres gain most s electrons in r²SCAN. Beside an H, those must also match the metals that hold the electrons in our DFT code. If that leaves no O or no metal, the most changed one is added, which is that within 4 Å whose 1s level the defect moves most, up or down. In, Ga and Zn count as bonded to O within 2.65, 2.35 and 2.5 Å, and to H within 2.45, 2.2 and 2.25, and H to O within 1.3. Sites with no such form, which can be most of them, give no value. Two sites that lead to one form count once, and a quantity is over those that have it in all its methods.", "film's_making": "The film is modelled by 8 cubic, periodic and stoichiometric cells of 174 atoms, with no surface and no hydrogen of their own. A learned potential cooled each from a melt, at 10 K/ps from 1,900 to 700 K, at no pressure. r²SCAN relaxed the cells to zero pressure, though a cube keeps a shear stress of about 1 GPa, and aged them: it put a vacancy (neutral, and +2) or a proton at each O, or a hydride beside each metal atom, relaxed, undid that and relaxed again, and kept any form that was over 0.04 eV lower with no O–O or metal–metal bond. A wider search can still find lower ones. A sputtered or ALD film isn't made so, and its structure may differ.", "known_errors": "An initial-state shift can have the wrong sign beside a defect: in our first 450 or so defects, r²SCAN's hole added 0.4 to 1.0 eV at a hydroxyl, and took 0.3 to 1.0 eV from a metal with trapped electrons, 0.2 ± 0.1 from a hydride's metal and 0.1 ± 0.2 from an O beside a vacancy. Beside a charged defect that was alone, with no free carriers, the shifts would be roughly 0.2 eV higher for each positive charge and lower for each negative one, which can be 100% of them, and that isn't added. The few drawn atoms leave the zero of the shifts with a hole unsure by about 0.04 eV, or 8% of a shift of 0.5 eV. In five defects' cells, a cutoff of 600 eV or four k-points moved r²SCAN's shifts by at most 0.01 eV, or 2% of their mean size. Between gases, such shifts were within about 5% of those of PySCF with all electrons, though each metal had only two or three gases. No larger cell was tried, and no second code has repeated a film.", "lab_check": "Against hydroxyls' measured O 1s shifts in eight crystalline hydroxides and oxyhydroxides, r²SCAN's were 14% (0.16 eV) off on average, mostly too small, which passes our bar of 25%. LAK's and HSE06's were 12% off. In amorphous InGaZnO₄, ZnGa₂O₄ and ZnAl₂O₄, seven separations of O 1s from a metal's line, less the same in that metal's own oxide, were 92% (0.23 eV) off in r²SCAN, which misses that bar, though the sources themselves scatter by 0.1 to 0.3 eV. The shifts of metal–metal bonds in GaSe and InSe had the right sign and were 33% too small, but are too few for a test. No shift at a vacancy or a hydride was checked.", "summary_of": "XPS shifts", "density_g/cm³": 5.2, "cells": 8, "the Ga 2p shift of a metal with a share of the trapped electrons at charge −1 (with two electrons trapped on metals), with the hole, in eV": {"values": 52, "how_many_of_those_are_of_a_form_that": {"is of a sort that in HSE06 is almost never as stable as charge +1, except in Ga-rich films with no In": 52, "lies over another that a wider search found at its site": 16, "leaves a lasting rearrangement of the film": 4}, "mean": {"r²SCAN": -0.57, "LAK": -0.6, "HSE06": -0.61}, "standard_deviation": {"r²SCAN": 0.23, "LAK": 0.24, "HSE06": 0.25}, "least": {"r²SCAN": -1.12, "LAK": -1.19, "HSE06": -1.19}, "most": {"r²SCAN": -0.21, "LAK": -0.2, "HSE06": -0.22}, "mean_by_the_atom's_neighbours,_or_for_a_hydroxyl's_H_by_its_O's": {"3 O (38 values)": {"r²SCAN": -0.57, "LAK": -0.6, "HSE06": -0.61}, "3 O and 1 H (7 values)": {"r²SCAN": -0.5, "LAK": -0.52, "HSE06": -0.53}, "4 O (5 values)": {"r²SCAN": -0.62, "LAK": -0.62, "HSE06": -0.65}}}, "the Ga 2p shift of the nearest metal to an H on metal at charge +1, with the hole, in eV": {"values": 24, "how_many_of_those_are_of_a_form_that": {"leaves a lasting rearrangement of the film": 7}, "mean": {"r²SCAN": 0.08, "LAK": 0.06, "HSE06": 0.07}, "standard_deviation": {"r²SCAN": 0.29, "LAK": 0.3, "HSE06": 0.32}, "least": {"r²SCAN": -0.62, "LAK": -0.69, "HSE06": -0.68}, "most": {"r²SCAN": 0.66, "LAK": 0.64, "HSE06": 0.71}}, "the Ga 2p shift of the nearest metal to an H on metal at charge −1 (with two electrons trapped on metals), with the hole, in eV": {"values": 21, "how_many_of_those_are_of_a_form_that": {"is of a sort that in HSE06 is almost never as stable as charge +1, except in Ga-rich films with no In": 21, "lies over another that a wider search found at its site": 6, "leaves a lasting rearrangement of the film": 2}, "mean": {"r²SCAN": -0.31, "LAK": -0.32}, "standard_deviation": {"r²SCAN": 0.25, "LAK": 0.27, "HSE06": 0.27}, "least": {"r²SCAN": -0.79, "LAK": -0.77, "HSE06": -0.82}, "most": {"r²SCAN": 0.4, "LAK": 0.42, "HSE06": 0.44}, "mean_by_the_atom's_neighbours,_or_for_a_hydroxyl's_H_by_its_O's": {"3 O and 1 H (12 values)": {"r²SCAN": -0.31}, "4 O and 1 H (9 values)": {"r²SCAN": -0.32, "LAK": -0.3, "HSE06": -0.34}}}, "the O 1s shift of the most changed O within 4 Å at charge +1, with the hole, in eV": {"values": 24, "how_many_of_those_are_of_a_form_that": {"leaves a lasting rearrangement of the film": 7}, "mean": {"r²SCAN": 0.07, "LAK": 0.07, "HSE06": 0.07}, "standard_deviation": {"r²SCAN": 0.56, "LAK": 0.57, "HSE06": 0.59}, "least": {"r²SCAN": -1.25, "LAK": -1.25, "HSE06": -1.29}, "most": {"r²SCAN": 1.08, "LAK": 1.1, "HSE06": 1.12}, "mean_by_the_atom's_neighbours,_or_for_a_hydroxyl's_H_by_its_O's": {"Ga2Zn (9 values)": {"r²SCAN": -0.07, "LAK": -0.07, "HSE06": -0.07}, "Ga3 (12 values)": {"r²SCAN": 0.29, "LAK": 0.31, "HSE06": 0.32}}}, "the O 1s shift of the most changed O within 4 Å at charge −1 (with two electrons trapped on metals), with the hole, in eV": {"values": 27, "how_many_of_those_are_of_a_form_that": {"is of a sort that in HSE06 is almost never as stable as charge +1, except in Ga-rich films with no In": 27, "lies over another that a wider search found at its site": 9, "leaves a lasting rearrangement of the film": 2}, "mean": {"r²SCAN": -0.46, "LAK": -0.47, "HSE06": -0.48}, "standard_deviation": {"r²SCAN": 0.48, "LAK": 0.48, "HSE06": 0.49}, "least": {"r²SCAN": -1.6, "LAK": -1.59, "HSE06": -1.65}, "most": {"r²SCAN": 0.43, "LAK": 0.45, "HSE06": 0.45}, "mean_by_the_atom's_neighbours,_or_for_a_hydroxyl's_H_by_its_O's": {"Ga2 (4 values)": {"r²SCAN": -1.16, "LAK": -1.15, "HSE06": -1.2}, "Ga2Zn (4 values)": {"r²SCAN": -0.65, "LAK": -0.69, "HSE06": -0.69}, "Ga3 (15 values)": {"r²SCAN": -0.31, "LAK": -0.31, "HSE06": -0.31}}}, "the Zn 2p shift of the nearest metal to an H on metal at charge −1 (with two electrons trapped on metals), with the hole, in eV": {"values": 4, "how_many_of_those_are_of_a_form_that": {"lies over another that a wider search found at its site": 2, "is of a sort that in HSE06 is almost never as stable as charge +1, except in Ga-rich films with no In": 4}, "mean": {"r²SCAN": 0.09, "LAK": 0.08, "HSE06": 0.08}, "standard_deviation": {"r²SCAN": 0.2, "LAK": 0.23, "HSE06": 0.2}, "least": {"r²SCAN": -0.21, "LAK": -0.26, "HSE06": -0.22}, "most": {"r²SCAN": 0.2, "LAK": 0.23, "HSE06": 0.18}}, "the change from the perfect film in the mean initial-state shift of the O within 4 Å of the defect at charge +1, in eV": {"values": 24, "how_many_of_those_are_of_a_form_that": {"leaves a lasting rearrangement of the film": 7}, "mean": {"r²SCAN": 0.11}, "standard_deviation": {"r²SCAN": 0.09}, "least": {"r²SCAN": -0.08}}, "the change from the perfect film in the mean initial-state shift of the O within 4 Å of the defect at charge −1 (with two electrons trapped on metals), in eV": {"values": 27, "how_many_of_those_are_of_a_form_that": {"is of a sort that in HSE06 is almost never as stable as charge +1, except in Ga-rich films with no In": 27, "lies over another that a wider search found at its site": 9, "leaves a lasting rearrangement of the film": 2}, "mean": {"r²SCAN": -0.14}, "standard_deviation": {"r²SCAN": 0.06}, "least": {"r²SCAN": -0.27}, "most": {"r²SCAN": 0.02}}, "the change from the perfect film in the number of the cell's O with an initial-state shift of over +0.8 eV at charge +1": {"values": 24, "how_many_of_those_are_of_a_form_that": {"leaves a lasting rearrangement of the film": 7}, "mean": {"r²SCAN": 0.83}, "standard_deviation": {"r²SCAN": 1.2}, "least": {"r²SCAN": -1.0}, "most": {"r²SCAN": 3.0}}, "the change from the perfect film in the number of the cell's O with an initial-state shift of over +0.8 eV at charge −1 (with two electrons trapped on metals)": {"values": 27, "how_many_of_those_are_of_a_form_that": {"is of a sort that in HSE06 is almost never as stable as charge +1, except in Ga-rich films with no In": 27, "lies over another that a wider search found at its site": 9, "leaves a lasting rearrangement of the film": 2}, "mean": {"r²SCAN": -0.41}, "standard_deviation": {"r²SCAN": 1.28}, "least": {"r²SCAN": -3.0}, "most": {"r²SCAN": 3.0}}}